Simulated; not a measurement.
{"title": "HF breaking the Si–N back bond of (*N)₂SiF₂, on amorphous Si₃N₄ with 4.3 F and 4.3 NH per nm² (after 1 HF), at site 1", "sort": "cleavage of a back bond", "process": "chemical etching, by neutral molecules or atoms in a vacuum, with no ions, light or solvent", "equation": "(*N)₂SiF₂ + HF(g) → (*N)SiF₃ + *NH", "notation": "A star marks an atom that is bound to the rest of the solid, a dot a dangling bond, and (g) one molecule or atom in the gas.", "surface": "amorphous Si₃N₄ with 4.3 F and 4.3 NH per nm². The surface had already been through (*N)₃SiF + HF(g) → (*N)₂SiF₂ + *NH. Each earlier step gave the lowest such product that a search found, whatever its barrier. The values are those of this slab's site 1 alone, and a glass's other sites can differ widely, even with the same formula.", "molecules": ["HF, hydrogen fluoride"], "series": [{"series": "A molecule breaks one of a surface atom's bonds (the proton's relay: none; the surface: amorphous Si₃N₄ with 4.3 F and 4.3 NH per nm²; the site: 1; the bond: to *N (a back bond); the atom's end groups: F₂; the atom's bonds to the solid: 2; the earlier steps: 1 × HF)", "what_changes": "the etchant", "here": "HF"}, {"series": "A molecule breaks one of a surface atom's bonds (the etchant: HF; the surface: amorphous Si₃N₄ with 4.3 F and 4.3 NH per nm²; the site: 1; the bond: to *N (a back bond); the atom's end groups: F₂; the atom's bonds to the solid: 2; the earlier steps: 1 × HF)", "what_changes": "the proton's relay", "here": "none"}, {"series": "A molecule breaks one of a surface atom's bonds (the etchant: HF; the proton's relay: none; the atom's end groups: F₂; the atom's bonds to the solid: 2; the earlier steps: 1 × HF; the kind of bond: one to the solid)", "what_changes": "the surface and its site, and where an atom has unlike bonds the one that breaks", "here": "amorphous Si₃N₄ with 4.3 F and 4.3 NH per nm²; site 1; (*N)₂SiF₂; bond to *N (a back bond)"}, {"series": "A molecule breaks one of a surface atom's bonds (the etchant: HF; the proton's relay: none; the surface: amorphous Si₃N₄ with 4.3 F and 4.3 NH per nm²; the site: 1; the atom's end groups at first: F; the kind of bond: one to the solid; the earlier steps' gas: HF)", "what_changes": "the number of earlier steps on that atom", "here": "1, (*N)₂SiF₂, bond to *N (a back bond)"}], "method": {"slab": "The slab was cut from a glass that learned NEP potentials quenched from the melt, and that r²SCAN+rVV10 relaxed to zero stress. Its lower part is held, and the cut bonds there are capped with H. The learned PET-MAD-S 1.6 annealed both the glass and the slab's top, and r²SCAN+rVV10 then chose among several forms. For this record DFT relaxed all but the 39 held atoms of the slab's 97 (Si₃₁N₄₁H₁₉F₆), in a periodic cell of 10.73 by 10.87 Å at 87° (1.16 nm²) that is 22.5 Å high. The cell's sides and the held atoms' places were set beforehand, with our DFT code, another plane-wave PAW code.", "dft": "Plane-wave PAW DFT in VASP 6.6.1, with a cutoff of 500 eV, the Γ point alone, Gaussian smearing of 0.01 eV and a dipole correction. Each gas is one molecule in a box, at the same cutoff. The PAW datasets are VASP's F_GW_new, H_GW, N_GW_new and Si, whose projectors are applied in real space on slabs. Structures were converged on r²SCAN+rVV10's own forces, to 0.03 eV/Å unless a doubt says otherwise, by our optimiser, in which a learned potential only chooses the next point. Each energy is then a single point from a fresh start, with its total moment held at a whole number. Where a closed shell on a slab had orbitals that polarise easily, or a narrow gap, a start with opposed moments was tried too, and a triplet if that won, if the gap was narrow or, in r²SCAN+rVV10, if one atom had filled and empty levels close together. A molecule with a small gap was tried at other total moments. Other methods began from r²SCAN+rVV10's moments, and on a slab kept an open shell's total. The lowest state is given, and that search can miss a lower one. The values in HSE06-D3(BJ), rev-vdW-DF2 and RPBE are such single points on r²SCAN+rVV10's structures, and not those methods' own minima or saddles. RPBE has no dispersion term, so can put a state that dispersion binds, as it does a large adsorbed molecule, far too high. Short launches in RPBE start each run, seed its spins, and print the charges of r²SCAN+rVV10's orbitals, which they then hold still. Their energies and forces, of which VASP can warn, aren't used. HSE06's exact exchange is on VASP's coarser grid (PRECFOCK = Fast), which by an estimate puts about 1% of such cases off by 0.02 to 0.05 eV, or over 10% of a small value.", "search": "Paths were searched with the potential PET-MAD (PET-MAD-S 1.6, learned from r²SCAN without spin), with D3(BJ) added. From 2 choices of reacting atoms it relaxed 112 poses with the bonds half made, tried to climb from 16 of them to saddles, and drove the bonds from 10 other starts, and found 26 paths, repeats included. 4 of the lowest paths were then tried in DFT. The record gives one that runs downhill from the gas if there is one, and otherwise the lowest, preferring those without side reactions. Each saddle has a negative curvature in DFT, and was followed down on both sides. A lower path, or another reaction altogether, may exist. Any barrier between the gas and the path's start wasn't searched for in DFT. Beside those counts, a second search from 36 new starts, with another learned potential, offered DFT one further path. The lowest product was also sought by a second search, from new starts.", "zero_point_terms": "They are harmonic, from the vibrations of 9 atoms at and around the reacting bonds, with all the others held. DFT's are from central differences of 0.03 Å, which soften the turning of an X–H, so that a free H₂'s or HF's reads up to about 200i cm⁻¹. "}, "known_errors": ["Where 17 saddles from the same search were set against experiments, mostly for small molecules on silicon and metals, r²SCAN+rVV10's energy from the gas was off by 0.38 eV on average (70% of their mean size), and too low in 16. Against seven measured activation energies of eliminations from silanes, halodisilanes and germanes in the gas, r²SCAN+rVV10 with zero-point terms was off by 0.18 eV on average (8%), and missed our mark on the changes between like reactions (0.28 eV off, or about 100% of their mean size). On those molecules ωB97M-V (7%) and CCSD(T) (5%) met our marks. The highest step of one atom's removal didn't predict the measured activation energies of eight whole etches of Si and SiO₂, and missed our mark. Three of those, all by halogens or their atoms, had a stage for which no path to a stable product was found, and the other five were off by 0.8 eV on average (about 80%). These checks, and any counts of repeated searches, are from calculations in our DFT code, another code. The quickest 26 of 28 steps that were searched afresh in both codes had the same sort of outcome, though in one a search found only a part of the path. Their r²SCAN+rVV10 barriers and other energies differed by a mean 0.018 eV (under 2%), and by at most 0.05 eV but for two reaction energies (0.13 and 0.28 eV), whose searches probably found different products. The other 2 weren't compared.", "In a random 44 steps with a whole barrier, a harder search from another seed moved that by a mean 0.04 eV (3%), and lowered no highest saddle by over 0.05 eV, but in two it found only a barrier 0.3 or 0.5 eV (5 or 48%) higher. Of eight with a partial or stray path, it lowered one by 1.05 eV (75% of those barriers' mean). Of 11 with no barrier, it gave a saddle in one. ", "Energies are electronic ones, extrapolated to no smearing, with no zero-point, thermal or entropy terms and no spin–orbit coupling. They hold for this slab and coverage, and the slab's size wasn't varied for this case.", "A surface that earlier steps prepared may not be in its lowest form. "], "doubts": ["This is one patch of 1.2 nm² of one glass, whose sites differ from each other and from other patches'. Its top has tetrahedra that share an edge, which may be unusually reactive."], "reacting_bonds": {"mechanism_searched": "The reacting Si atom gains F, and the N atom from which it parts gains H.", "site_and_mechanism": "directly", "bonds_to_form": ["Si71–F98", "N70–H99"], "bonds_to_break": ["F98–H99", "Si71–N70"]}, "outcome": "One saddle was found on the path.", "values": [{"quantity": "barrier", "definition": "The energy of the saddle less that of the path's start.", "eV": {"r²SCAN+rVV10": 1.06, "HSE06-D3(BJ)": 1.16, "rev-vdW-DF2": 1.04, "RPBE": 1.18}, "agreement": "The slab's 3 methods with dispersion span 0.12 eV, or 11% of r²SCAN+rVV10's value.", "zero_point_term_to_add_eV": {"r²SCAN+rVV10": -0.07}}, {"quantity": "saddle's energy from the gas", "definition": "The energy of the saddle less that of the reactants apart. It's negative where the saddle lies below the gas's level.", "eV": {"r²SCAN+rVV10": 0.62, "HSE06-D3(BJ)": 0.76, "rev-vdW-DF2": 0.63, "RPBE": 1.03}, "agreement": "The slab's 3 methods with dispersion agree on the sign, and span 0.14 eV, or 23% of r²SCAN+rVV10's value. RPBE, without dispersion, has the same sign as r²SCAN+rVV10.", "zero_point_term_to_add_eV": {"r²SCAN+rVV10": 0.0}}, {"quantity": "reverse barrier", "definition": "The energy of the saddle less that of the path's end.", "eV": {"r²SCAN+rVV10": 1.71, "HSE06-D3(BJ)": 1.69, "rev-vdW-DF2": 1.54, "RPBE": 1.72}, "agreement": "The slab's 3 methods with dispersion span 0.17 eV, or 10% of r²SCAN+rVV10's value.", "zero_point_term_to_add_eV": {"r²SCAN+rVV10": -0.12}}, {"quantity": "adsorption energy", "definition": "The energy of the path's start less that of the reactants apart. It's negative where the gas binds, before it reacts. Only places near the reacting sites were searched.", "eV": {"r²SCAN+rVV10": -0.44, "HSE06-D3(BJ)": -0.39, "rev-vdW-DF2": -0.41, "RPBE": -0.15}, "agreement": "The slab's 3 methods with dispersion agree on the sign, and span 0.05 eV, or 11% of r²SCAN+rVV10's value. RPBE, without dispersion, has the same sign as r²SCAN+rVV10.", "zero_point_term_to_add_eV": {"r²SCAN+rVV10": 0.07}}, {"quantity": "reaction energy", "definition": "The energy of the path's end less that of the reactants apart. It's negative where the step releases energy. The product is the minimum in which this path ends, and may not be the lowest.", "eV": {"r²SCAN+rVV10": -1.09, "HSE06-D3(BJ)": -0.93, "rev-vdW-DF2": -0.9, "RPBE": -0.69}, "agreement": "The slab's 3 methods with dispersion agree on the sign, and span 0.19 eV, or 17% of r²SCAN+rVV10's value. RPBE, without dispersion, has the same sign as r²SCAN+rVV10.", "zero_point_term_to_add_eV": {"r²SCAN+rVV10": 0.12}}, {"quantity": "reaction energy to the lowest product found", "definition": "The same equation's energy, to the lowest product of a separate search over sites and conformers, which a learned potential proposed and DFT relaxed. No path to that product was calculated. This case's series take this value. Its route or site: directly. In it N66 is bonded to H99, Si63 and Si51; Si71 is bonded to F95, F98, F96 and N70; F98 is bonded to Si71; H99 is bonded to N66.", "eV": {"r²SCAN+rVV10": -1.49, "HSE06-D3(BJ)": -1.38, "rev-vdW-DF2": -1.3, "RPBE": -1.2}, "agreement": "The slab's 3 methods with dispersion agree on the sign, and span 0.19 eV, or 13% of r²SCAN+rVV10's value. RPBE, without dispersion, has the same sign as r²SCAN+rVV10."}], "rate_constants": {"about": "log₁₀ of rates in s⁻¹ over one saddle at one site, by harmonic transition-state theory. Each takes its method's energies, and r²SCAN+rVV10's quantum vibrations of the atoms that the zero-point terms cover, with those under 50 cm⁻¹ raised to that. The spread is that of the methods with dispersion. It isn't the whole error, since tunnelling, other paths, anharmonic motion and the other atoms' entropy are left out. None is given where a barrier is too low for the theory, or from a molecule that the method binds by under 3kT. They haven't been checked against measurements, and aren't rates of growth or etching.", "tables": [{"of": "From the gas over the saddle. It's for a free site and an ideal gas at 1 Torr, and holds while adsorbed molecules mostly desorb again. None is given where they would mostly fill the site.", "rates": [{"celsius": 25, "log10_per_second": {"r²SCAN+rVV10": -7.4, "HSE06-D3(BJ)": -9.9, "rev-vdW-DF2": -7.7, "RPBE": -14.4}, "spread_in_decades": 2.5}, {"celsius": 250, "log10_per_second": {"r²SCAN+rVV10": -3.2, "HSE06-D3(BJ)": -4.6, "rev-vdW-DF2": -3.4, "RPBE": -7.1}, "spread_in_decades": 1.4}, {"celsius": 600, "log10_per_second": {"r²SCAN+rVV10": -0.8, "HSE06-D3(BJ)": -1.7, "rev-vdW-DF2": -0.9, "RPBE": -3.2}, "spread_in_decades": 0.9}]}, {"of": "From the path's start over the saddle. The molecule can desorb instead, so this doesn't rank gases by how readily they react.", "rates": [{"celsius": 25, "log10_per_second": {"r²SCAN+rVV10": -4.6, "HSE06-D3(BJ)": -6.3, "rev-vdW-DF2": -4.3, "RPBE": -6.7}, "spread_in_decades": 2.0}, {"celsius": 250, "log10_per_second": {"r²SCAN+rVV10": 2.5, "HSE06-D3(BJ)": 1.6, "rev-vdW-DF2": 2.7, "RPBE": null}, "spread_in_decades": 1.1}, {"celsius": 600, "log10_per_second": {"r²SCAN+rVV10": 6.3, "HSE06-D3(BJ)": 5.7, "rev-vdW-DF2": 6.4, "RPBE": null}, "spread_in_decades": 0.7}]}, {"of": "Backwards from the path's end over the saddle.", "rates": [{"celsius": 25, "log10_per_second": {"r²SCAN+rVV10": -14.6, "HSE06-D3(BJ)": -14.3, "rev-vdW-DF2": -11.7, "RPBE": -14.7}, "spread_in_decades": 2.9}, {"celsius": 250, "log10_per_second": {"r²SCAN+rVV10": -3.0, "HSE06-D3(BJ)": -2.9, "rev-vdW-DF2": -1.4, "RPBE": -3.1}, "spread_in_decades": 1.6}, {"celsius": 600, "log10_per_second": {"r²SCAN+rVV10": 3.2, "HSE06-D3(BJ)": 3.2, "rev-vdW-DF2": 4.2, "RPBE": 3.1}, "spread_in_decades": 1.0}]}]}, "states": {"about": "All of these are r²SCAN+rVV10's, unless a key names another method. An atom's number is its place in the cell, and a bonded neighbour is any atom within about 1.3 times the sum of the covalent radii, which at a saddle can be a mere contact. Energies count from the surface before the step, with any arriving gas far away. An imaginary wavenumber is from DFT's curvature along a direction that the optimiser's model gave, so its size is roughly a lower limit. Stiff vibrations are the harmonic ones above 1300 cm⁻¹, of the atoms around the reacting bonds alone. A slab's gap and edges are those of the whole thin slab at its k-points, surface states and underside included, so they aren't the material's own. Where a molecule has no bound empty level, its LUMO is a state of its box. The dipole is the whole cell's, and is positive where its positive end is on top. Bader's charges are from VASP's smooth valence density, in basins that critic2 found, and in tests lay up to 0.23 e from those of our DFT code (about 6% of Si's, and 10% of H's). ", "in_order": [{"state": "the surface before the step", "is": "a minimum", "lengths_Å": {"Si71–N70": 1.72}, "bonded_neighbours_Å": {"N70": "Si71 1.72, Si69 1.74, Si60 1.77", "Si71": "F95 1.58, F96 1.58, N70 1.72, N66 1.74"}, "bader_charges_e": {"N70": -2.31, "Si71": 3.19}, "gap_eV": {"r²SCAN+rVV10": 4.18, "HSE06-D3(BJ)": 5.05}, "band_edges_from_the_vacuum_eV": {"r²SCAN+rVV10": {"highest_filled": -6.28, "lowest_empty": -2.1}, "HSE06-D3(BJ)": {"highest_filled": -6.97, "lowest_empty": -1.92}}, "dipole_e_Å": -0.65}, {"state": "the arriving gas", "is": "a molecule of HF", "lengths_Å": {"F98–H99": 0.92}, "stiff_vibrations_per_cm": [4055], "bonded_neighbours_Å": {"F98": "H99 0.92", "H99": "F98 0.92"}, "bader_charges_e": {"F98": -0.77, "H99": 0.77}, "homo_lumo_gap_eV": {"r²SCAN+rVV10": 9.72, "HSE06-D3(BJ)": 10.73}}, {"state": "the path's start", "is": "a minimum", "energy_eV": -0.44, "lengths_Å": {"Si71–F98": 3.69, "N70–H99": 1.76, "F98–H99": 0.95, "Si71–N70": 1.74}, "stiff_vibrations_per_cm": [3313], "bonded_neighbours_Å": {"N70": "Si71 1.74, Si69 1.76, Si60 1.79", "Si71": "F96 1.58, F95 1.58, N66 1.73, N70 1.74", "F98": "H99 0.95", "H99": "F98 0.95"}, "bader_charges_e": {"N70": -2.29, "Si71": 3.19, "F98": -0.8, "H99": 0.74, "sum over the atoms from the gas": -0.06}, "gap_eV": {"r²SCAN+rVV10": 4.2, "HSE06-D3(BJ)": 5.06}, "dipole_e_Å": -0.94}, {"state": "the saddle", "is": "a saddle", "energy_eV": 0.62, "lengths_Å": {"Si71–F98": 2.01, "N70–H99": 1.26, "F98–H99": 1.18, "Si71–N70": 1.86}, "angles_deg": {"H99–F98–Si71": 73, "N70–Si71–F98": 72, "F98–H99–N70": 137, "Si71–N70–H99": 77}, "imaginary_wavenumber_per_cm": 735, "stiff_vibrations_per_cm": [1766], "bonded_neighbours_Å": {"N70": "H99 1.26, Si69 1.78, Si60 1.80, Si71 1.86", "Si71": "F96 1.59, F95 1.59, F98 2.01, N66 1.79, N70 1.86", "F98": "H99 1.18, Si71 2.01", "H99": "F98 1.18, N70 1.26"}, "bader_charges_e": {"N70": -2.2, "Si71": 3.2, "F98": -0.78, "H99": 0.61, "sum over the atoms from the gas": -0.17}, "gap_eV": {"r²SCAN+rVV10": 4.22, "HSE06-D3(BJ)": 5.08}, "dipole_e_Å": -0.85}, {"state": "the path's end", "is": "a minimum", "energy_eV": -1.09, "lengths_Å": {"Si71–F98": 1.57, "N70–H99": 1.01, "F98–H99": 3.33, "Si71–N70": 3.33}, "stiff_vibrations_per_cm": [3575], "bonded_neighbours_Å": {"N70": "H99 1.01, Si69 1.70, Si60 1.74", "Si71": "F98 1.57, F96 1.58, F95 1.58, N66 1.71", "F98": "Si71 1.57", "H99": "N70 1.01"}, "bader_charges_e": {"N70": -2.01, "Si71": 3.24, "F98": -0.84, "H99": 0.48, "sum over the atoms from the gas": -0.35}, "gap_eV": {"r²SCAN+rVV10": 4.2, "HSE06-D3(BJ)": 5.08}, "dipole_e_Å": -0.52}]}, "structures": {"about": "Positions in Å of the reacting groups and the atoms that hold them, with the vacuum along +z. The minima and saddles are r²SCAN+rVV10's. The slab is periodic in its plane, so two bonded atoms may be printed a cell apart.", "the path's start": "Si60 4.52 10.65 12.20; N66 2.90 13.51 12.62; Si69 2.20 9.41 12.90; N70 3.24 10.72 13.46; Si71 2.81 12.35 13.91; F95 3.85 12.76 15.02; F96 1.40 12.38 14.62; F98 4.67 9.53 15.39; H99 4.08 10.06 14.86", "the saddle": "Si60 4.54 10.66 12.19; N66 2.87 13.47 12.60; Si69 2.20 9.42 12.85; N70 3.25 10.73 13.45; Si71 2.85 12.44 14.07; F95 4.11 13.09 14.80; F96 1.39 12.77 14.60; F98 2.93 11.20 15.64; H99 3.31 10.60 14.70", "the path's end": "Si60 4.48 10.63 12.25; N66 3.00 13.77 12.77; Si69 2.20 9.30 12.92; N70 3.26 10.51 13.48; Si71 3.24 13.69 14.46; F95 4.25 12.56 14.91; F96 3.89 14.99 15.07; F98 1.87 13.40 15.19; H99 3.48 10.57 14.46"}, "run_times": ["search for the lowest product with the learned potential PET-MAD and D3(BJ), 2 runs (97 to 99 atoms): 363 to 396 s each on 16 vCPUs (AMD EPYC, Intel Xeon).", "r²SCAN+rVV10 relaxation in VASP, with the learned potential PET-MAD choosing the steps, 2 runs (95 to 97 atoms): 328 to 342 s each on 16 vCPUs (AMD EPYC).", "r²SCAN+rVV10 single point in VASP, after a rough start in RPBE, 11 runs (95 to 99 atoms): 145 to 576 s each on 32 vCPUs (AMD EPYC).", "r²SCAN+rVV10 relaxation of a molecule in VASP, with the learned potential PET-MAD choosing the steps (2 atoms): 112 s on 8 vCPUs (AMD EPYC).", "r²SCAN+rVV10 single point of a molecule in VASP, after a rough start in RPBE (2 atoms): 94 s on 8 vCPUs (AMD EPYC).", "relaxations with the learned potential PET-MAD and D3(BJ) (97 atoms): 327 s on 8 vCPUs (AMD EPYC).", "search for the step's paths with the learned potential PET-MAD and D3(BJ) (99 atoms): 3,172 s on 16 vCPUs (AMD EPYC).", "starts for a second search with the learned potential PET-MAD and D3(BJ) (99 atoms): 430 s on 8 vCPUs (AMD EPYC).", "searches for saddles and their ends with a learned potential, and not DFT (99 atoms): 54 s on one shared H100.", "single points on a second search's paths with the learned potential PET-MAD and D3(BJ) (99 atoms): 83 s on 4 vCPUs (AMD EPYC).", "r²SCAN+rVV10 relaxation in VASP, with the learned potential PET-MAD choosing the steps, 6 runs (97 to 99 atoms): 142 to 322 s each on 32 vCPUs (AMD EPYC).", "r²SCAN+rVV10 search for saddles and their ends in VASP, with the learned potential PET-MAD choosing the steps (99 atoms): 3,010 s on 32 vCPUs (AMD EPYC).", "first guesses at the step's saddles with the learned potential PET-MAD and D3(BJ) (99 atoms): 391 s on 16 vCPUs (AMD EPYC).", "relaxations with a learned potential, and not DFT (99 atoms): 40 s on one shared H100.", "checks of the proposed structures with the learned potential PET-MAD and D3(BJ) (99 atoms): 25 s on 8 vCPUs (Intel Xeon).", "rev-vdW-DF2 single point in VASP, after a rough start in RPBE, 5 runs (97 to 99 atoms): 99 to 176 s each on 16 vCPUs (AMD EPYC, Intel Xeon).", "RPBE single point in VASP, after a rough start in RPBE, 5 runs (97 to 99 atoms): 107 to 134 s each on 16 vCPUs (AMD EPYC, Intel Xeon).", "HSE06-D3(BJ) single point in VASP, after a rough start in RPBE, 5 runs (97 to 99 atoms): 136 to 275 s each on 32 vCPUs (AMD EPYC, Intel Xeon).", "rev-vdW-DF2 single point of a molecule in VASP, after a rough start in RPBE (2 atoms): 34 s on 8 vCPUs (AMD EPYC).", "RPBE single point of a molecule in VASP, after a rough start in RPBE (2 atoms): 20 s on 8 vCPUs (AMD EPYC).", "HSE06-D3(BJ) single point of a molecule in VASP, after a rough start in RPBE (2 atoms): 30 s on 8 vCPUs (AMD EPYC).", "r²SCAN+rVV10 force constants by finite differences in VASP, 4 runs (97 to 99 atoms): 1,846 to 2,584 s each on 32 vCPUs (AMD EPYC, Intel Xeon).", "r²SCAN+rVV10 force constants by finite differences in VASP (2 atoms): 263 s on 8 vCPUs (AMD EPYC)."]}